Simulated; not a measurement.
{"formula": "BiI3", "space_group": "P-31m", "property": "point defect", "of": {"defect": "Bi vacancy"}, "method": {"name": "r²SCAN+rVV10 supercell at one k-point, searched from several starting structures in PBEsol, corrected for its size, and set against HSE06's band edges", "program": "VASP 6.6.1, with our DFT code for the band edges and the permittivity, and pydefect 0.10.1 for the correction"}, "notes": ["Charges from +3 to −3 were calculated, in a supercell of 48 atoms whose images lie 13.0 Å apart. There, at one mean-value k-point, away from Γ, VASP relaxed 41 defect structures with PBEsol, and then, with r²SCAN+rVV10, the best at each charge that the defect held. A relaxation stops, often at its first step in the second functional, once it is predicted to gain under 4 meV more in the first or 8 meV in the second, and that gain is counted. One that runs out of steps may have up to 50 meV left. The size correction (after Kumagai and Oba) uses a static permittivity of 6.0 to 17.3 by axis.", "The remaining notes are on the crystal's structure and ground state.", "Without spin–orbit coupling, the gap in r²SCAN+rVV10 of a compound of Pb, Bi or Po can be far wider than the real one, as it is in PbTe and Bi₂Te₃.", "With spin–orbit coupling a gap in r²SCAN+rVV10 is usually too narrow, so it needn't be nearer the real one than the gap without."], "caution": "Some of these results are doubtful; see the notes after them.", "structure": {"cell": {"a": 7.532, "c": 7.001}, "sites": [["Bi", "2c", "1/3", "2/3", 0], ["I", "6k", 0.3336, 0, 0.2572]], "relaxed_in": "r²SCAN+rVV10", "starting_structure": "a calculated one from the Materials Project"}, "values": {"stable_charges": null, "transition_levels": null, "formation_energy_with_fermi_level_at_valence_band_top_eV": null, "formation_energy_with_fermi_level_in_mid_gap_eV": null}, "ground_state": {"method": "r²SCAN+rVV10", "program": "our DFT code", "energy_above_hull_meV_per_atom": 0, "magnetic_order": "none"}, "notes_on_the_results": {"notes": ["The band edges are HSE06's, by our DFT code, 2.9 eV apart. Aligned by the mean electrostatic potential, HSE06's valence-band top lies 0.23 eV below r²SCAN+rVV10's, and its conduction-band bottom 0.10 eV above r²SCAN+rVV10's, whose gap is 2.55 eV with the supercell's settings. These values leave out spin–orbit coupling, which narrows the ground state's gap by 1.29 eV. Unless it is said below, a deep level stays put while those edges move, so its depth changes by that edge's shift.", "The defect's levels aren't settled, since at a charge of +3 the whole cell rearranged. Started from the same rearrangement, the perfect supercell gains nothing that matters in PBEsol, so the rearrangement is the defect's own, and reaches too far for this cell.", "The study goes on without counting those runs of the defect, so none of the numbers below is settled. As the Fermi level rises through the gap, the defect's charge goes from +3 to +1, then 0, then −1, then −3. (+3/+1) lies 0.09 eV above the valence-band top and 2.79 eV below the conduction-band bottom. It takes more than one electron at once, but there the charge +2 lies 0.03 eV higher, so near that a negative U isn't shown. (+1/0) lies 0.84 eV above the valence-band top and 2.04 eV below the conduction-band bottom. (0/−1) lies 0.92 eV above the valence-band top and 1.96 eV below the conduction-band bottom. (−1/−3) lies 1.45 eV above the valence-band top and 1.43 eV below the conduction-band bottom. It takes more than one electron at once, but there the charge −2 lies 0.02 eV higher, so near that a negative U isn't shown.", "At a charge of −3, its 6 nearest I (at first 3.09 Å away) move by under 0.05 Å on average. At a charge of −1, one I atom nearby moves 2.2 Å towards the site, and then has 2 I at 2.92 to 2.96 Å and 1 Bi at 3.47 Å. At a charge of 0, with one unpaired electron and 89% of the atoms' spin on three I, one I atom nearby moves 2.7 Å, into the empty site, and then has 4 I at 2.92 to 3.47 Å. At a charge of +1, one I atom nearby moves 2.8 Å, into the empty site, and then has 4 I at 2.93 to 2.98 Å. At a charge of +3, one I atom nearby moves 3.8 Å, into the empty site, and then has 1 I at 2.87 Å and 1 Bi at 3.18 Å, while one other I atom moves 2.0 Å, and 8 atoms have between them formed 6 I–I bonds of 2.87 to 3.10 Å.", "Formation energy, not settled: 3.05 eV with the Fermi level in mid-gap (2.55 eV at the valence-band top and −1.26 eV at the conduction-band bottom), with a chemical potential, counted from the element at 0 K, of 0.00 eV for Bi, in equilibrium with elemental Bi. By these energies the crystal can't form from I₂ at 1000 K and 1 bar (−1.06 eV for I), so the growth that needs the least of that gas is taken, whether or not it is the best. Where the energy is below zero, the defect would form until it had moved the Fermi level.", "At a charge of −2 the defect can capture an electron from the conduction-band bottom, which frees 1.45 eV. Its luminescence isn't settled, since its levels aren't, so these numbers are only for information. The atoms then move, by 13.6 amu^½ Å in mass-weighted distance, and give 1.00 eV to phonons, so the emission peaks at 0.45 eV. Of that relaxation, 0.11 eV is the correction for the cell's size, mostly for the ions' polarisation beyond it. The motion and its forces are only those within the cell. By the forces that set off that motion, the phonons' mean energy is 13 meV, and so the Huang–Rhys factor is 79. That makes the band 0.27 eV wide at half its height in the cold, and 0.54 eV at 300 K. The two states' parabolas cross 0.05 eV up, which is the classical barrier to capture without light. Any error in HSE06's gap passes into these energies. This capture is at the level (−2/−3), 1.43 eV above the valence-band top and 1.45 eV below the conduction-band bottom. That isn't among the levels above, since the state at a charge of −2 misses being stable by 0.02 eV where it comes nearest. In that state, with one unpaired electron and 91% of the atoms' spin on two I, its 6 nearest I (at first 3.09 Å away) move by up to 0.2 Å outwards and 0.7 Å inwards, and two I have formed a bond of 3.25 Å.", "At a charge of +3 at least one starting structure didn't settle, or rearranged the whole cell, and is left out. At a charge of −1 or above, the vacancy's holes can bond the anions around it in many ways. So further starting structures brought those anions together, or moved one towards the empty site. The most promising new structures, if any, were also relaxed in r²SCAN+rVV10, and count where it finds them clearly lower. A still lower one isn't ruled out. That near the valence-band top, and at so high a charge, (+3/+1) may not lie in the gap at all, given the error of the correction for the cell's size.", "These further numbers aren't settled. Another state at a charge of +3 isn't counted, since the whole cell rearranged. If it is counted, then by r²SCAN+rVV10's own states, at +3, +2, +1, 0, −1, −2 and −3, (+3/+1) lies 0.48 eV above the valence-band top.", "At a charge of 0 and +1 it has in effect become I on Bi's site beside a vacancy of I. No barrier to that change was calculated, so a plain vacancy may persist, with other levels. Only the nearest neighbours are listed, so longer bonds may be left out."], "on_the_method": {"known_error": "This sort of defect wasn't checked systematically, but donors' levels deeper than 0.1 eV were 0.4 eV from measured ones on average, and anion vacancies' 0.6 eV; formation energies were 0.5 eV off for Schottky and Frenkel pairs, nearly all in halides, and a like calculation of neutral oxygen vacancies was 0.8 eV off."}}, "run_times": {"this_property": ["Our DFT code, r²SCAN single point, 2 runs (8 atoms): 8 s (36 k-points) and 12 s (150 k-points) on 4 vCPUs (AMD EPYC).", "Our DFT code, r²SCAN single point with band energies, 3 runs (8 atoms, 36 k-points): from 8 s (bands at 3 k-points) to 15 s (bands at 38 k-points) on 4 vCPUs (AMD EPYC), summing to 34 s.", "Our DFT code, HSE06 single point (8 atoms, 36 k-points): 43 s on 16 vCPUs (AMD EPYC).", "Our DFT code, r²SCAN single point with band energies (8 atoms, 4×4×4 k-mesh, bands at 4 k-points): 11 s on 4 vCPUs (AMD EPYC).", "Our DFT code, r²SCAN DFPT Γ-point phonons, permittivity and Born charges with their ground state (8 atoms, 4×4×4 k-mesh, further k-points of its own for the field's response): 37 s on 16 vCPUs (AMD EPYC).", "pydefect, finite-size charge corrections, 49 runs: 2 to 5 s each on 4 vCPUs, summing to 2.2 min.", "Its runs, timed or not, include those on the perfect crystal, and any on an element, but not those behind its hull of competing phases."]}}